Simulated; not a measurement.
{"formula": "LaRh2Sn2", "space_group": "P4/nmm", "property": "phonon-limited electrical resistivity", "method": {"name": "Harmonic phonons and their coupling to the electrons by linear response in PBEsol, with spin–orbit coupling, and then the Boltzmann equation, whose result our own script scales to the converged plasma energy", "program": "dft", "known_error": "In our tests on 16 heavy metals it gave 0.6 to 1.3 times the measured resistivities, and typically 0.85 times."}, "notes": ["The mesh of phonons stands for a supercell 13 Å wide. The electrons' smearing of 0.4 eV, with which the phonons were calculated, can hide a weak charge-density wave. For the sums over the Fermi surface, the phonons and their coupling were interpolated onto a much denser mesh.", "The resistivity that is given without an axis is the inverse of the conductivity's mean over directions, the mean free path is a mean too, and the plasma energy a root mean square.", "In our tests on 19 superconductors, which were without spin–orbit coupling, λ in PBEsol missed the value inferred from experiment by a factor of 1.4 on average.", "It's in PBEsol since we don't run r²SCAN's linear response with spin–orbit coupling."], "caution": "Some of these results are doubtful; see the notes after them.", "values": {"resistivity_300K_microohm_cm": 48, "resistivity_by_axis_300K_microohm_cm": {"a": 36, "c": 130}, "resistivity_rise_300K_percent_per_K": 0.34, "resistivity_77K_microohm_cm": 10, "resistivity_of_8nm_wire_along_best_of_three_axes_300K_microohm_cm": 47, "current_weighted_mean_free_path_300K_nm": 3.4, "drude_lifetime_300K_fs": 7.0, "electronic_thermal_conductivity_by_wiedemann_franz_300K_W_per_m_K": 15, "plasma_energy_eV": 3.8, "plasma_energy_by_axis_eV": {"a": 4.4, "c": 2.3}, "root_mean_square_fermi_speed_1e6_m_per_s": 0.42, "states_of_both_spins_at_fermi_level_per_eV_per_atom": 0.69, "electron_phonon_coupling_lambda": 0.62, "transport_electron_phonon_coupling": 0.65, "phonon_energy_below_which_half_of_the_transport_coupling_lies_meV": 8.2, "phonon_energy_below_which_half_of_the_resistivity_at_77K_lies_meV": 7.3}, "structure": {"origin_choice": 2, "cell": {"a": 4.511, "c": 10.726}, "sites": [["La", "2c", 0.25, 0.25, 0.2497], ["Rh", "2a", 0.75, 0.25, 0], ["Rh", "2c", 0.25, 0.25, 0.6313], ["Sn", "2b", 0.75, 0.25, 0.5], ["Sn", "2c", 0.25, 0.25, 0.8727]], "relaxed_in": "r²SCAN", "starting_structure": "a calculated one from the Open Quantum Materials Database"}, "ground_state": {"method": "r²SCAN", "program": "dft", "energy_above_hull_meV_per_atom": 0, "magnetic_order": "none"}, "notes_on_the_results": {"notes": ["The values aren't for the structure given, but for the one to which it relaxes again in PBEsol without spin–orbit coupling, where its volume is 2.3% smaller.", "The density of states is averaged over much less than 0.1 eV, and a mean over that range differs from it.", "In μΩ cm, the resistivity is 1207 times the transport coupling, λ_tr, over the square of the plasma energy in eV, times 0.98 for how fully 300 K excites the phonons, and times 0.90 for the rest: the current favours the states that scatter least, and the bands change within kT of the Fermi level. The rise with temperature and the value at 77 K are by Ziman's formula, which at 77 K lay 10 to 80% above the full Boltzmann equation in our tests.", "The wire is a square one along a, the best of three directions at right angles, whose walls scatter every electron diffusely. Wires in other directions may differ: in our two tests on cubic metals, they gave up to 7% more in NiAl, and about twice as much in ReO₃.", "The mean free path isn't scaled to the converged plasma energy, and its convergence with the mesh for the Fermi surface wasn't checked. With an eighth of the points on the mesh for the Fermi surface, the resistivity comes out within 1%, and the wire's differs by under 1%. The density of states on the mesh for the Fermi surface is 6% above the converged one, so λ is probably about as much too high. The figure that is given for the states at the Fermi level is the converged one, and not the mesh's. There were 2 runs, in which the phonons' mesh, the k-points and the Fermi surface's mesh stood for supercells of the following widths. At 13, 38 and 101 Å, the Fermi surface wasn't well resolved, and λ was 0.62. The run at 13, 38 and 152 Å gave this result. The phonons' own mesh wasn't refined. At q = (0, 0, 0.5), q = (0.5, 0, 0.5) and q = (0.5, 0.5, 0.5) in the reciprocal axes of the cell that is given, where a distortion would double the primitive cell, the phonons are merely interpolated, so an instability there could be missed."]}, "run_times": {"this_property": ["PBEsol single point, 2 runs (10 atoms): 8 s (75 k-points) and 15 s (432 k-points) on 4 vCPUs (Intel Xeon).", "PBEsol relaxation (10 atoms, 192 k-points, 5 steps): 27 s on 4 vCPUs (Intel Xeon).", "PBEsol+SOC DFPT electron–phonon coupling with its ground state, Boltzmann resistivity and Eliashberg equations, 2 runs (10 atoms, 216 k-points, 8-point q-mesh): 2.6 h (4,096-point fine k- and q-mesh) and 3.0 h (13,824-point fine k- and q-mesh) on 60 vCPUs (Intel Xeon).", "Together these used 334 vCPU-hours."]}}